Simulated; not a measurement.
{"formula": "NdCdTl", "space_group": "P6_3/mmc", "property": "plasma frequency and Fermi velocity", "method": {"name": "r²SCAN", "program": "Our DFT code and BoltzTraP2 26.3.1", "known_error": "In our tests on 28 metals, its plasma frequencies missed the measured ones by 13% in the median and were mostly too high, most of all in the magnets Fe and FeSn, at 1.7 and 2.6 times the measured."}, "notes": ["BoltzTraP2 interpolated the bands from 1729 irreducible k-points. The sums over the Fermi surface are at 300 K, without spin–orbit coupling. The plasma frequency is Drude's, unscreened. All electrons are taken to have one mean free path λ, which isn't calculated. Correlations that make electrons heavier are left out.", "These are the figures of the magnetic order that is given, and can change much with that order.", "The remaining notes are on the crystal's structure and ground state.", "A real form can lie above another if it is made at high pressure or temperature. DFT can also misrank two forms, as r²SCAN puts rutile above anatase, and hcp Co above bcc.", "Nd is calculated as trivalent, with its 4f electrons held in the core, so their moment and levels are left out. Its PAW file is pslibrary's, regenerated with an added f projector that was set by agreement with VASP.", "The ground state's values with spin–orbit coupling are our DFT code's without it, plus the changes that VASP finds in r²SCAN, since our DFT code can't add it with our PAW files that hold 4f electrons in the core."], "caution": "The crystal's structure or ground state is in some doubt; see the notes after the results.", "structure": {"cell": {"a": 4.952, "c": 7.584}, "sites": [["Nd", "2a", 0, 0, 0], ["Cd", "2c", "1/3", "2/3", 0.25], ["Tl", "2d", "1/3", "2/3", 0.75]], "relaxed_in": "r²SCAN", "starting_structure": "a calculated one from the Materials Project"}, "values": {"plasma_frequency_eV": 3.53, "rms_fermi_velocity_1e5_m_per_s": 5.1, "resistivity_times_mean_free_path_1e-16_ohm_m2": 22.1, "lowest_plasma_frequency_eV": 3.52, "highest_plasma_frequency_eV": 3.54, "resistivity_times_mean_free_path_along_best_axis_1e-16_ohm_m2": 19.3, "resistivity_times_mean_free_path_along_worst_axis_1e-16_ohm_m2": 23.9, "spin_polarisation_of_current_percent": -21}, "ground_state": {"method": "r²SCAN", "program": "our DFT code", "energy_above_hull_meV_per_atom": 54, "magnetic_order_without_4f_moments": "ferromagnetic", "kind_of_order_is_decided_in_this_method": false}, "notes_on_the_results": {"notes": ["The plasma frequency is 3.54 eV in the ab plane and 3.52 along c, with a root mean square of 3.53.", "The resistivity times λ is 23.9 × 10⁻¹⁶ Ω m² in the ab plane and 19.3 along c, with a harmonic mean of 22.1.", "The mean plasma frequency is 2.22 eV for the majority spin and 2.75 eV for the minority spin, which add in squares. In these sums the two spins have 0.17 and 0.33 states per eV and atom, with root-mean-square velocities of 5.51 and 4.88 × 10⁵ m/s. With one relaxation time, the current's spin polarisation is 21%, in favour of the minority spin.", "The remaining notes are on the crystal's structure and ground state.", "The crystal lies 54 meV per atom above another structure of this formula, one from OQMD in space group P6_3mc.", "The magnetic order is undecided, since a rougher run with opposed spins, which are slight within the atomic spheres, ended near or below parallel spins and wasn't followed up. DFT often gives a metal weak moments, outside its 4f shells, that the real one lacks, so this one's may not be real."]}, "run_times": {"this_property": ["Our DFT code, r²SCAN single point with band energies, 10 runs (6 atoms, 700 k-points, spin-polarised): from 13 s (bands at 56 k-points) to 32 s (bands at 865 k-points) on 16 vCPUs (AMD EPYC), summing to 3.6 min.", "BoltzTraP2, band interpolation and Boltzmann transport, 5 runs (6 atoms): from 10 s (12 bands, 56 irreducible k-points) to 38 s (12 bands, 1,729 irreducible k-points) on 4 vCPUs (AMD EPYC), summing to 87 s.", "Together these used 64 vCPU-minutes."]}}